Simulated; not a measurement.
{"formula": "LaCO", "space_group": "C2/m", "property": "point defect", "of": {"defect": "O vacancy"}, "method": {"name": "HSE06 supercell at one k-point, with the atoms held where r²SCAN left them after a search in PBEsol, and corrected for its size", "program": "VASP 6.6.1, with our DFT code for the band gap and the permittivities, and pydefect 0.10.1 for the correction", "known_error": "Seven anion vacancies' levels were 0.5 eV from measured ones on average."}, "notes": ["Charges from +2 to −2 were calculated, in a supercell of 48 atoms whose images lie 9.7 Å apart. There, at one mean-value k-point, away from Γ, VASP relaxed eleven defect structures with PBEsol, and then, with r²SCAN, the best at each charge that the defect held. A relaxation stops, often at its first step in the second functional, once it is predicted to gain under 4 meV more in the first or 8 meV in the second, and that gain is counted. One that runs out of steps may have up to 50 meV left. The size correction (after Kumagai and Oba) uses a static permittivity of 12.9 to 15.1 by axis.", "The remaining notes are on the crystal's structure and ground state.", "The gap in r²SCAN is typically 20 to 30% too narrow, by our tests."], "caution": "Some of these results are doubtful; see the notes after them.", "structure": {"cell": {"a": 7.087, "b": 4.003, "c": 7.351, "beta": 95.47}, "sites": [["La", "4i", 0.184, 0, 0.2077], ["C", "4i", 0.4594, 0, 0.5718], ["O", "4i", 0.1524, 0, 0.8794]], "relaxed_in": "r²SCAN", "starting_structure": "a calculated one from the Materials Project"}, "values": {"host_band_gap_eV": 4.42, "stable_charges": [2, 1, 0], "transition_levels": [{"charges": "+2/+1", "above_valence_band_eV": 3.09, "below_conduction_band_eV": 1.33}, {"charges": "+1/0", "above_valence_band_eV": 3.75, "below_conduction_band_eV": 0.67}]}, "ground_state": {"method": "r²SCAN", "program": "our DFT code", "energy_above_hull_meV_per_atom": 34, "magnetic_order": "none"}, "notes_on_the_results": {"notes": ["VASP then ran HSE06 on three of the defect's structures and on the perfect cell, with the atoms held. Those are the states that were stable in r²SCAN or might become so, and the hybrid hasn't tested any other charge. The valence-band top is the perfect cell's highest level, moved by r²SCAN's step from its k-point to the true top, and the gap of 4.4 eV is HSE06's by our DFT code.", "As the Fermi level rises through the gap, the defect's charge goes from +2 to +1, then 0. (+2/+1) lies 3.09 eV above the valence-band top and 1.33 eV below the conduction-band bottom. (+1/0) lies 3.75 eV above the valence-band top and 0.67 eV below the conduction-band bottom. No negative state was found to be stable in the gap.", "Counting from the valence-band top, the study from r²SCAN's energies, in the same gap, has (+2/+1) at 2.99 eV; (+1/0) at 4.42 eV. Not all of that study's levels are settled.", "At a charge of 0, its 4 nearest La (at first 2.40 to 2.43 Å away) move about 0.15 Å outwards, and its nearest O (at first 2.92 Å away) moves about 0.05 Å inwards. At a charge of +1, with one unpaired electron and 76% of the atoms' spin on four La, its 4 nearest La (at first 2.40 to 2.43 Å away) move about 0.15 Å outwards, and its nearest O (at first 2.92 Å away) moves about 0.1 Å inwards. At a charge of +2, its 4 nearest La (at first 2.40 to 2.43 Å away) move about 0.25 Å outwards, and its nearest O (at first 2.92 Å away) moves about 0.15 Å inwards.", "Much of the conduction-band bottom lies on La, whose 4f levels r²SCAN misplaces, so the defect's levels are less sure than usual.", "HSE06 often makes so wide a gap too narrow, by a few tenths of an eV or, in the widest, by over 2 eV, so levels may lie further from one edge or both than is given, and one just inside the true gap may be missed."]}, "run_times": {"this_property": ["Our DFT code, r²SCAN single point (6 atoms, 96 k-points): 7 s on 4 vCPUs (AMD EPYC).", "Our DFT code, HSE06 single point with band energies (6 atoms, 50 k-points, bands at 3 k-points): 30 s on 16 vCPUs (AMD EPYC).", "Our DFT code, r²SCAN single point with band energies (6 atoms, 192 k-points, bands at 4 k-points): 9 s on 4 vCPUs (AMD EPYC).", "Our DFT code, r²SCAN DFPT Γ-point phonons, permittivity and Born charges with their ground state (6 atoms, 96 k-points, further k-points of its own for the field's response): 13 s on 16 vCPUs (AMD EPYC).", "pydefect, finite-size charge corrections, 13 runs: 2 to 3 s each on 4 vCPUs, summing to 29 s.", "Its runs, timed or not, include those on the perfect crystal, and the semilocal search for the defect's structures."]}}